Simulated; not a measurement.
{"formula": "PtH14C10O4", "space_group": "P-1", "property": "orbital make-up of the electronic states", "method": {"name": "r²SCAN+rVV10, with Löwdin's projections of the states", "program": "our DFT code", "known_error": "In our tests on 61 crystals, our DFT code and VASP agreed within 0.05 eV on a centre and 1 point on a share nine times in ten, but another choice of orbitals often changes a share by 10 to 60% of itself, and typically moves a centre by 0.1 eV, or by 0.3 for an early metal's d and 0.7 for a metal's p."}, "notes": ["Our DFT code projects the states on free atoms' orbitals, made orthogonal by Löwdin's method, and our own script averages over energy, so counts and shares are approximate.", "A shell's centre is the mean energy of the middle 80% of its filled states, over all its element's atoms, and its marks are the means around their 10% and 90% points. Its count includes its share of the bonds, so a formally empty shell has one too.", "What a shell has below the lowest energy that is counted, as in the 2s bands of N, O and F, is left out, so its count can be short.", "Energies are from the valence-band top, and states are counted down to −12 eV. A shell may have gaps between its marks, so its centre is a mean and needn't be a level. Weight in a distant band can pull a mark far out, and the centre too.", "The shares of the highest filled and the lowest empty state are means over any states that are degenerate with them. Those within 0.3 eV can differ, since a flatter band nearby can outweigh that state.", "The rest of the states lies in shells that aren't named, such as most elements' outer s, or in no orbital, as between the atoms. Most metals' empty p shells aren't projected on, so their neighbours' counts and shares take in part of that weight.", "These states are calculated without spin–orbit coupling, which would split Pt 5d.", "The remaining notes are on the crystal's structure and ground state.", "In a crystal of molecules, the gap in r²SCAN+rVV10 was typically 35 to 45% narrower than by G₀W₀ in our tests.", "With spin–orbit coupling a gap in r²SCAN+rVV10 is usually too narrow, so it needn't be nearer the real one than the gap without."], "values": {"filled_shells": {"Pt 5d": {"electrons_per_atom": 8.3, "centre_eV": -1.83, "lower_mark_eV": -6.5, "upper_mark_eV": -0.5}, "H 1s": {"electrons_per_atom": 0.6, "centre_eV": -5.67, "lower_mark_eV": -8.9, "upper_mark_eV": -4.1}, "C 2p": {"electrons_per_atom": 2.7, "centre_eV": -5.54, "lower_mark_eV": -8.7, "upper_mark_eV": -2.0}, "O 2p": {"electrons_per_atom": 4.6, "centre_eV": -5.23, "lower_mark_eV": -9.2, "upper_mark_eV": -1.6}}, "shares_within_0.3_eV_of_the_valence_band_top_percent": {"Pt 5d": 44, "O 2p": 29, "C 2p": 26, "the rest": 2}, "shares_within_0.3_eV_of_the_conduction_band_bottom_percent": {"C 2p": 61, "O 2p": 26, "H 1s": 8, "Pt 5d": 2, "the rest": 3}, "shares_of_the_highest_filled_state_percent": {"Pt 5d": 41, "C 2p": 31, "O 2p": 26, "the rest": 2}, "shares_of_the_lowest_empty_state_percent": {"C 2p": 61, "O 2p": 26, "H 1s": 9, "Pt 5d": 1, "the rest": 3}}, "structure": {"cell": {"a": 5.68, "b": 6.811, "c": 7.897, "alpha": 80.48, "beta": 70.44, "gamma": 64.95}, "sites": [["Pt", "1a", 0, 0, 0], ["H", "2i", 0.117, 0.1274, 0.4933], ["H", "2i", 0.1615, 0.3722, 0.4049], ["H", "2i", 0.3525, 0.5733, 0.7752], ["H", "2i", 0.3837, 0.3881, 0.0727], ["H", "2i", 0.3665, 0.6739, 0.2958], ["H", "2i", 0.4446, 0.1226, 0.3705], ["H", "2i", 0.3572, 0.4178, 0.6124], ["C", "2i", 0.1898, 0.1781, 0.2073], ["C", "2i", 0.228, 0.201, 0.3806], ["C", "2i", 0.2799, 0.2862, 0.88], ["C", "2i", 0.2878, 0.2889, 0.0543], ["C", "2i", 0.4123, 0.4096, 0.7335], ["O", "2i", 0.0684, 0.0534, 0.2154], ["O", "2i", 0.1733, 0.1829, 0.829]], "relaxed_in": "r²SCAN+rVV10", "starting_structure": "a measured one from the Crystallography Open Database"}, "ground_state": {"method": "r²SCAN+rVV10", "program": "our DFT code", "energy_above_hull_meV_per_atom": 189, "magnetic_order": "none"}, "notes_on_the_results": {"notes": ["The remaining notes are on the crystal's structure and ground state.", "Its volume ends 6% smaller than in the measured structure from which it began. The calculation leaves out thermal and zero-point expansion."]}, "run_times": {"this_property": ["Our DFT code, r²SCAN+rVV10 single point with density of states (29 atoms, 80 k-points, 864-point k-mesh for the density of states): 61 s on 16 vCPUs (AMD EPYC)."]}}